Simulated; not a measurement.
{"formula": "SrSc2S4", "space_group": "Pnma", "property": "point defect", "of": {"defect": "S vacancy", "site": ["S", "4c", 0.3777, 0.25, 0.5269]}, "method": {"name": "r²SCAN supercell at one k-point, searched from several starting structures in PBEsol, corrected for its size, and set against HSE06's band edges", "program": "VASP 6.6.1, with our DFT code for the band edges and the permittivity, and pydefect 0.10.1 for the correction", "known_error": "Seven anion vacancies' levels were 0.6 eV from measured ones on average; formation energies were 0.5 eV off for Schottky and Frenkel pairs, nearly all in halides, and a like calculation of neutral oxygen vacancies was 0.8 eV off."}, "notes": ["The remaining notes are on the crystal's structure and ground state.", "The gap in r²SCAN is typically 20 to 30% too narrow, by our tests."], "caution": "Some of these results are doubtful; see the notes after them.", "values": {"host_band_gap_eV": 2.33, "stable_charges": [2, 1, 0], "further_charges_may_be_stable": true, "transition_levels": [{"charges": "+2/+1", "above_valence_band_eV": 2.21, "below_conduction_band_eV": 0.12, "kind": "shallow donor"}, {"charges": "+1/0", "above_valence_band_eV": 2.3, "below_conduction_band_eV": 0.03, "kind": "shallow donor"}], "formation_energy_with_fermi_level_at_valence_band_top_eV": {"+2": -2.01, "+1": 0.2, "0": 2.5}, "formation_energy_with_fermi_level_in_mid_gap_eV": 0.32, "growth_for_these_energies": {"favours_the_defect": "most", "chemical_potentials_from_elements_at_0_K_eV": {"S": -2.54}, "in_equilibrium_with": ["solid SrS from the Materials Project", "solid Sc₅S₆ from Alexandria"]}, "opposite_growth": {"chemical_potentials_from_elements_at_0_K_eV": {"S": 0.0}, "in_equilibrium_with": ["elemental S"], "adds_to_formation_energy_eV": 2.54}}, "structure": {"cell": {"a": 11.692, "b": 3.793, "c": 13.707}, "sites": [["Sr", "4c", 0.2392, 0.25, 0.1661], ["Sc", "4c", 0.0598, 0.25, 0.3903], ["Sc", "4c", 0.0811, 0.25, 0.9014], ["S", "4c", 0.0863, 0.25, 0.5747], ["S", "4c", 0.2964, 0.25, 0.8398], ["S", "4c", 0.3777, 0.25, 0.5269], ["S", "4c", 0.4721, 0.25, 0.2844]], "relaxed_in": "r²SCAN", "starting_structure": "a measured one from the Crystallography Open Database"}, "ground_state": {"method": "r²SCAN", "program": "our DFT code", "energy_above_hull_meV_per_atom": 0, "magnetic_order": "none"}, "notes_on_the_results": {"notes": ["Charges from +2 to 0 were calculated, in a supercell of 84 atoms whose images lie 11.4 Å apart. There, at one mean-value k-point, away from Γ, VASP relaxed seven defect structures with PBEsol, and then, with r²SCAN, the best at each charge that the defect held. A relaxation stops, often at its first step in the second functional, once it is predicted to gain under 4 meV more in the first or 8 meV in the second, and that gain is counted. One that runs out of steps may have up to 50 meV left. The size correction (after Kumagai and Oba) uses a static permittivity of 15.1 to 18.8 by axis. Of three sites it is on the one that is lowest at a charge of +2, by 0.09 and 0.40 eV in PBEsol. Its other charges were started only there, and on another site its levels may differ. Of the four sites that S has, only three were calculated.", "Aligned by the mean electrostatic potential, HSE06's valence-band top lies 0.34 eV below r²SCAN's, and its conduction-band bottom 0.26 eV above r²SCAN's, whose gap is 1.73 eV with the supercell's settings. Unless it is said below, a deep level stays put while those edges move, so its depth changes by that edge's shift.", "The level (+2/+1) is shallow: no deeper state of its electron was found by a search that began in PBEsol, and a hydrogen-like model with a calculated band mass of 0.64 free-electron masses binds it by roughly 0.12 eV. The level (+1/0) is shallow: no deeper state of its electron was found by a search that began in PBEsol, and a hydrogen-like model with a calculated band mass of 0.64 free-electron masses binds it by roughly 0.031 eV.", "At a charge of +2, its 3 nearest Sc (at first 2.57 to 2.61 Å away) move about 0.3 Å outwards, and its 2 nearest Sr (at first 3.02 Å away) move about 0.15 Å outwards.", "No run was made at a negative charge, since the search stops where PBEsol shows no level of the defect's own for more electrons, so such a state isn't ruled out.", "With the Fermi level less than 1.01 eV above the valence-band top its energy is below zero, so it would form until it had pushed the Fermi level back."]}, "run_times": {"this_property": ["Our DFT code, r²SCAN single point (28 atoms, 20 k-points): 49 s on 4 vCPUs (Intel Xeon Platinum 8259CL).", "Our DFT code, HSE06 single point with band energies (28 atoms, 24 k-points, bands at 2 k-points): 4.1 min on 32 vCPUs (AMD EPYC).", "Our DFT code, r²SCAN single point with band energies (28 atoms, 48 k-points, bands at 4 k-points): 11 s on 16 vCPUs (AMD EPYC).", "Our DFT code, r²SCAN DFPT Γ-point phonons, permittivity and Born charges with their ground state (28 atoms, 24 k-points, further k-points of its own for the field's response): 2.6 min on 16 vCPUs (AMD EPYC).", "pydefect, finite-size charge corrections, 6 runs: 2 to 3 s each on 4 vCPUs (Intel Xeon), summing to 14 s.", "Its runs, timed or not, include those on the perfect crystal, and any on an element, but not those behind its hull of competing phases."]}}